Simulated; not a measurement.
{"material": "amorphous Sb₄₀Se₃₃Te₂₇", "family": "selector and phase-change alloys", "design": {"base": "Te", "second": "Sb", "second_percent": 40, "third": "Se", "third_percent": 33, "fourth": null, "fourth_percent": 0}, "nominal_atomic_percent": {"Sb": 40.0, "Se": 33.0, "Te": 27.0}, "method": "One cell of this glass, which learned potentials quenched from the melt and DFT then relaxed. One cell's values scatter about the glass's. The melts were cooled under a load, which was chosen to bring six trial glasses near their measured densities. So fast a quench leaves more disorder than a real glass has, and the composition may really crystallise or unmix. VASP then calculated the cells in r²SCAN+rVV10 at one k-point, without spin. A cell counts as relaxed if no force is over 0.15 eV/Å. A learned potential proposes how the ions follow a strain or a field, and directions in which it slides are pinned. That can leave one cell's modulus a fifth too high. The moduli are Voigt's averages, an upper bound. Neighbours are counted within 0.4 Å of the sum of their covalent radii but not across four-membered rings, and their means are over the atoms. The mean bond length averages each kind of bond's median. The formation energy is from the elements' crystals and molecules, whose runs had their own cutoff and k-meshes, with no correction. The electrons' responses are plain r²SCAN's. The spectrum is of independent electrons on a finer mesh, with the empty bands raised by HSE06's shift. Tauc's line is fitted where α is 100,000 to 400,000 per cm. The index is at 1550 nm, from that spectrum alone. The index leaves out the defects' absorption, below the Tauc gap or under 0.25 eV in r²SCAN. A nearly gapless cell's index can be a fifth from the others'.", "check_against_measurements": {"summary": "Against measurements on chalcogenide films and glasses, this method's mean error, and its root-mean-square error in a change, were: density 3% low and 4% (32 cases, and 1 with no value); Young's modulus 14% low and 20% (32 cases); index 7% high and 11% (18 cases); dielectric constant κ 4% high and 24% (8 cases, and 2 with no value); Tauc gap 22% low and 29% (27 cases). Over amorphous materials of all sorts, they were 1% high and 2% for 50 bond lengths, and 1% high and 13% for 53 coordination numbers. Between like materials the Tauc gap did no better than predicting no change. There were too few cases to judge dielectric constant κ. No formation energy or thermal conductivity was compared.", "properties": {"density": {"bar": "met", "least_change_taken_as_resolved": "10%"}, "Young's modulus": {"bar": "missed, with an error in a change of 20%, against a bar of 13% and 44% for predicting no change", "least_change_taken_as_resolved": "22%"}, "refractive index": {"bar": "missed, with an error in a change of 11%, against a bar of 3.5% and 22% for predicting no change", "least_change_taken_as_resolved": "13%"}, "mean bond length": {"bar": "missed, with an error in a change of 2.7% among films, against a bar of 2% and 22% for predicting no change", "least_change_taken_as_resolved": "4%"}, "mean coordination number": {"bar": "missed, with an error in a change of 13% (15% among films), against a bar of 10% and 69% for predicting no change", "least_change_taken_as_resolved": "17%"}}, "failed": {"Tauc gap, between like materials": "an error in a change of 29%, against a bar of 9% and 24% for predicting no change"}}, "atoms_in_the_cell": {"Sb": 40, "Se": 33, "Te": 27}, "density_g_per_cm3": 5.556, "youngs_modulus_gpa": 19.329, "mean_coordination": 2.58, "mean_bond_length_angstrom": 2.773, "formation_energy_ev_per_atom": -0.103, "bulk_modulus_gpa": 17.092, "shear_modulus_gpa": 7.369, "failures": [], "structure_from_the_learned_potential": {"cubic_cell_side_angstrom": 14.652, "positions_angstrom": {"Sb": [[3.168, 5.544, 13.784], [2.036, 3.673, 7.206], [3.344, 12.569, 11.672], [14.421, 13.516, 9.951], [6.602, 14.374, 3.828], [9.622, 6.541, 7.787], [9.517, 12.69, 1.666], [4.632, 0.666, 8.579], [0.317, 12.083, 2.564], [0.381, 7.299, 10.456], [2.068, 9.257, 6.391], [10.57, 0.492, 8.472], [1.196, 1.513, 12.312], [10.022, 3.245, 11.538], [8.934, 6.219, 3.635], [4.56, 5.464, 4.77], [0.312, 6.678, 1.692], [3.168, 1.811, 3.518], [11.565, 3.898, 5.358], [6.201, 12.063, 7.802], [5.772, 3.487, 12.106], [6.645, 3.347, 1.851], [13.209, 7.888, 6.887], [6.365, 12.001, 13.69], [8.219, 6.108, 14.163], [11.667, 8.686, 14.009], [13.986, 0.688, 5.199], [12.379, 4.102, 9.055], [12.669, 12.409, 14.099], [2.893, 11.915, 5.325], [3.992, 6.276, 9.937], [7.734, 6.327, 9.987], [9.704, 11.295, 11.291], [6.586, 9.254, 1.85], [10.848, 3.122, 1.464], [5.438, 0.154, 13.969], [12.395, 11.088, 4.708], [6.629, 8.749, 6.046], [13.156, 5.121, 13.137], [6.553, 9.433, 10.577]], "Se": [[5.666, 6.238, 12.775], [13.752, 4.53, 6.879], [1.944, 4.881, 4.879], [13.007, 1.298, 8.456], [11.33, 6.441, 5.003], [7.398, 3.724, 10.021], [13.665, 0.03, 12.171], [7.397, 6.107, 5.957], [3.394, 3.813, 10.899], [8.19, 0.36, 1.869], [1.821, 6.412, 8.429], [1.801, 0.674, 9.958], [2.674, 11.085, 2.853], [0.507, 11.765, 0.031], [9.954, 3.825, 7.779], [6.469, 5.899, 2.111], [1.068, 11.5, 11.251], [11.943, 6.92, 9.231], [4.103, 10.678, 13.28], [4.478, 8.097, 4.653], [5.482, 11.446, 5.197], [6.886, 14.633, 7.442], [3.798, 12.831, 8.444], [6.794, 12.045, 10.713], [2.618, 7.745, 11.744], [11.76, 10.562, 1.163], [9.19, 3.501, 3.687], [6.281, 11.822, 1.722], [9.893, 0.721, 10.956], [0.034, 4.623, 11.052], [4.289, 14.283, 2.606], [12.098, 2.758, 13.304], [11.295, 9.661, 6.56]], "Te": [[14.485, 8.205, 14.014], [2.641, 14.207, 13.972], [6.097, 0.583, 11.266], [11.127, 0.563, 4.635], [8.171, 9.087, 14.158], [3.066, 7.187, 1.498], [0.107, 9.829, 8.43], [5.931, 2.483, 4.544], [8.407, 2.914, 13.854], [0.035, 8.884, 4.409], [0.557, 0.311, 2.571], [0.527, 4.172, 0.239], [12.383, 10.187, 11.723], [11.308, 12.457, 9.214], [9.936, 12.783, 5.116], [10.834, 5.963, 1.088], [11.977, 14.201, 1.618], [2.539, 0.905, 6.177], [9.852, 6.593, 11.824], [9.495, 13.32, 13.462], [14.174, 12.698, 6.261], [8.642, 9.378, 3.764], [8.75, 9.456, 8.775], [4.662, 9.171, 8.499], [13.278, 3.371, 3.078], [4.799, 4.427, 7.449], [4.071, 3.097, 0.496]]}}, "structure_relaxed_by_dft": {"cubic_cell_side_angstrom": 14.834, "positions_angstrom": {"Sb": [[3.13, 5.481, 14.169], [2.131, 3.878, 7.467], [3.488, 12.84, 11.653], [14.781, 13.834, 10.11], [6.641, 14.611, 3.892], [9.82, 6.562, 7.876], [9.375, 12.957, 1.621], [4.73, 0.635, 8.459], [0.327, 12.062, 2.517], [0.37, 7.24, 10.699], [2.023, 9.28, 6.31], [10.318, 0.36, 8.85], [1.345, 1.562, 12.514], [10.157, 3.487, 11.766], [9.062, 6.221, 3.616], [4.586, 5.515, 4.868], [0.14, 6.501, 2.04], [3.206, 1.855, 3.574], [11.774, 3.84, 5.424], [6.173, 12.072, 7.707], [5.829, 3.626, 12.289], [6.772, 3.41, 1.97], [13.351, 7.885, 6.934], [6.607, 12.245, 13.645], [8.152, 6.384, 14.316], [11.957, 8.699, 14.268], [14.373, 0.558, 5.142], [12.414, 3.903, 9.067], [12.86, 12.338, 14.175], [2.825, 11.992, 5.345], [4.024, 6.457, 10.284], [7.871, 6.516, 10.068], [9.844, 11.195, 11.316], [6.458, 9.604, 1.826], [10.949, 3.294, 1.442], [5.518, 0.221, 14.106], [12.527, 11.183, 4.81], [6.79, 8.71, 5.97], [13.415, 5.174, 13.338], [6.579, 9.593, 10.76]], "Se": [[5.743, 6.39, 13.102], [13.921, 4.383, 6.963], [1.955, 5.046, 5.145], [12.659, 1.246, 8.213], [11.474, 6.373, 5.078], [7.542, 3.89, 10.282], [13.975, 0.167, 12.309], [7.523, 6.117, 5.956], [3.533, 3.938, 10.968], [8.246, 0.491, 1.939], [1.921, 6.606, 8.691], [1.894, 0.826, 10.082], [2.732, 11.221, 2.832], [0.519, 11.884, 14.776], [10.016, 3.909, 7.887], [6.549, 5.936, 2.147], [1.204, 11.776, 11.195], [12.114, 6.878, 9.267], [4.374, 10.747, 12.917], [4.611, 8.146, 4.662], [5.45, 11.518, 5.255], [6.9, 14.724, 7.338], [3.86, 12.981, 8.509], [7.197, 12.183, 10.887], [2.525, 7.737, 12.126], [11.828, 10.707, 1.128], [9.256, 3.539, 3.675], [6.475, 12.2, 1.614], [10.26, 0.902, 11.375], [0.013, 4.615, 11.201], [4.294, 14.476, 2.739], [12.228, 2.892, 13.52], [11.446, 9.697, 6.621]], "Te": [[14.726, 8.266, 14.689], [2.763, 14.318, 14.102], [6.038, 0.758, 11.411], [11.546, 0.365, 4.152], [8.079, 9.475, 14.336], [2.936, 7.027, 1.742], [0.12, 9.868, 8.372], [5.929, 2.467, 4.662], [8.483, 3.307, 14.121], [14.816, 8.958, 4.336], [0.696, 0.137, 2.567], [0.556, 4.133, 0.26], [12.758, 10.229, 12.002], [11.51, 12.71, 9.574], [10.237, 13.011, 5.243], [11.105, 6.098, 1.197], [11.892, 14.504, 1.395], [2.477, 1.066, 6.306], [9.855, 6.915, 12.02], [9.343, 13.492, 13.676], [14.444, 12.744, 6.297], [8.567, 9.461, 3.685], [8.889, 9.615, 8.992], [4.706, 9.435, 8.667], [13.394, 3.222, 3.119], [4.895, 4.662, 7.588], [4.176, 2.974, 0.596]]}}, "run_times": ["melt and quench on a learned NEP in LAMMPS, and an anneal on PET-MAD-S 1.6, 6 runs (100 atoms): 908 to 1,480 s each on 4 vCPUs (AMD EPYC).", "r²SCAN+rVV10 relaxation in VASP, 6 runs (100 atoms): 555 to 1,571 s each on 16 vCPUs (AMD EPYC, Intel Xeon).", "r²SCAN response to a field in VASP, 4 runs (100 atoms): 1,823 to 2,206 s each on 16 vCPUs (AMD EPYC, Intel Xeon).", "r²SCAN+rVV10 force constants in VASP, 4 runs (100 atoms): 585 to 752 s each on 16 vCPUs (Intel Xeon).", "r²SCAN+rVV10 elastic constants in VASP, 6 runs (100 atoms): 968 to 1,129 s each on 16 vCPUs (AMD EPYC, Intel Xeon).", "HSE06 levels in VASP, 4 runs (100 atoms): 148 to 245 s each on 16 vCPUs (AMD EPYC, Intel Xeon).", "r²SCAN optical spectrum in VASP, 4 runs (100 atoms): 597 to 732 s each on 16 vCPUs (AMD EPYC, Intel Xeon)."]}